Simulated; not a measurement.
{"formula": "CaNi3ZnC", "space_group": "P6/mmm", "property": "electric field gradients and quadrupole couplings", "method": {"name": "r²SCAN", "program": "our DFT code", "known_error": "In our tests on 74 crystals, 83 quadrupole couplings of various elements lay typically 10% from the measured ones, and within 25% four times in five, though small ones can be far off."}, "notes": ["The gradients are for atoms at rest. Vzz is the tensor's principal value of largest size. A coupling is the size of eQVzz/h, for the isotope's tabulated quadrupole moment Q (Stone, IAEA, INDC(NDS)-0833, 2021). A site's number counts its element's sites in the structure's order.", "The gradient at Ni is less sure than the known error says. In our repeats of gradients over 0.3 × 10²¹ V/m² that passed our other checks, our DFT code's and VASP's sizes differed by over a quarter at 17 of 48 sites of Ni and 12 of 44 of Ir, against 4% of all others."], "caution": "Some of these results are doubtful; see the notes after them.", "structure": {"cell": {"a": 5.144, "c": 6.586}, "sites": [["Ca", "1a", 0, 0, 0], ["Ca", "1b", 0, 0, 0.5], ["Ni", "6i", 0.5, 0, 0.3109], ["Zn", "2c", "1/3", "2/3", 0], ["C", "2d", "1/3", "2/3", 0.5]], "relaxed_in": "r²SCAN", "starting_structure": "a calculated one, made by putting other elements into a structure from the Materials Project or the Crystallography Open Database and relaxing it with the learned potential PET-OMat"}, "values": {"sites": {"Ca1": {"Vzz_1e21_V_per_m2": 2.58, "asymmetry": 0.0, "isotope": "43Ca", "quadrupole_coupling_size_MHz": 2.54, "highest_NQR_line_MHz": 0.545}, "Ca2": {"Vzz_1e21_V_per_m2": 3.7, "asymmetry": 0.0, "isotope": "43Ca", "quadrupole_coupling_size_MHz": 3.65, "highest_NQR_line_MHz": 0.781}, "Ni": {"Vzz_1e21_V_per_m2": -2.17, "asymmetry": 0.63, "isotope": "61Ni", "quadrupole_coupling_size_MHz": 8.48, "highest_NQR_line_MHz": 4.52}, "Zn": {"Vzz_1e21_V_per_m2": -6.73, "asymmetry": 0.0, "Vzz_axis": "along c", "isotope": "67Zn", "quadrupole_coupling_size_MHz": 19.8, "highest_NQR_line_MHz": 5.95}, "C": {"Vzz_1e21_V_per_m2": 0.51, "asymmetry": 0.0}}}, "ground_state": {"method": "r²SCAN", "program": "our DFT code", "energy_above_hull_meV_per_atom": 0, "magnetic_order": "none"}, "notes_on_the_results": {"notes": ["At Ca1, Ca2, Ni and C, a coarser mesh of k-points may change the gradient by up to a quarter, or by 0.04 × 10²¹ V/m² where it is small."]}, "run_times": {"this_property": ["Our DFT code, r²SCAN single point with electric field gradients (12 atoms, 1,470 k-points): 15 s on 16 vCPUs (AMD EPYC).", "Our DFT code, r²SCAN single point with electric field gradients (12 atoms, 800 k-points): 27 s on 4 vCPUs (AMD EPYC).", "Together these used 5.8 vCPU-minutes."]}}